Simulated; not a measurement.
{"formula": "Ti2MnGe2", "space_group": "P4/mbm", "property": "magnetocrystalline anisotropy and orbital moments", "method": {"name": "r²SCAN with spin–orbit coupling, in the projected form, by second variation, summed by tetrahedra, without the spins' canting", "program": "dft", "known_error": "On 20 ferromagnetic metals in our tests, given their measured structures and orders, it had the measured easy direction for 16 and the anisotropy constant within a factor of two for 10, but another order can reverse its sign. r²SCAN has no unique form for spins that can tilt. On 60 random magnets with small cells, in the DFT code but with smearing, older PAW data and coarser k-meshes, the spin–orbit part in its multicollinear form, which we trust less, differed from the projected form's by a median of 21%, and had the other sign for 6."}, "notes": ["The anisotropy field is 2K/M, the magnetic hardness is √(K/μ₀M²), and the bound on the energy product is for a coercivity as large as that field.", "The anisotropy is for 0 K, and includes the dipolar energy. We haven't tested the orbital moments against measurements.", "The remaining notes are on the crystal's structure and ground state.", "r²SCAN can give a metal moments that are too large, or that the real one lacks, and can choose the wrong order."], "values": {"anisotropy_constant_MJ_per_m3": 0.3, "anisotropy_energy_meV_per_magnetic_atom": 0.15, "easy_axis": "c", "direction_is_clear_of_the_k_point_error": true, "anisotropy_field_T": 2.3, "magnetic_hardness_parameter": 1.9, "bound_on_the_energy_product_kJ_per_m3": 21, "spin_magnetisation_T": 0.32, "orbital_moments_μB": {"spins along c": {"Ti": -0.017, "Mn": 0.014}, "spins along a": {"Ti": -0.012, "Mn": 0.013}}}, "structure": {"cell": {"a": 6.53, "c": 3.656}, "sites": [["Ti", "4g", 0.1698, 0.6698, 0], ["Mn", "2b", 0, 0, 0.5], ["Ge", "4h", 0.3654, 0.8654, 0.5]], "relaxed_in": "r²SCAN", "starting_structure": "a calculated one from the Alexandria database"}, "ground_state": {"method": "r²SCAN", "program": "dft", "energy_above_hull_meV_per_atom": 54, "magnetic_order": "ferromagnetic"}, "notes_on_the_results": {"notes": ["Spin–orbit coupling is added to the collinear state by second variation. In r²SCAN the spin moments within atomic spheres are Ti −0.47, Mn 3.42 μB. The magnetic atoms are taken to be those of Mn.", "The easy axis is c. Spins at right angles to it, along a, cost 0.147 meV per magnetic atom more, so K = 0.302 MJ/m³, to within about 0.007 from the k-points and how they are summed.", "In meV per magnetic atom, the energy along a less that along c is made of +0.130 from spin–orbit coupling in second variation with smearing, +0.003 from removing the smearing and +0.013 from the dipolar fields between the atoms (without a sample's shape). Half the change in each element's spin–orbit energy is Ti +0.034, Mn +0.088, Ge +0.008. That splits what two elements cause together equally between them, and would add up to the first part if second order were exact.", "Orbital moments are means over a site's atoms, projected on orthogonalised (Löwdin) atomic orbitals, in second variation, and positive where parallel to the atom's spin.", "The dipolar part is summed over the spin density of the run without spin–orbit coupling. It leaves out each atom's field on itself, taking an atom to be all the points that lie nearest to it. With touching spheres as the atoms, it would be +0.014 meV per magnetic atom, in place of +0.013.", "In its projected form, r²SCAN sees the spin density only along the direction that is being tested, so a tilt of the spins away from that direction has no exchange field. Symmetry lets the spins cant when they lie along some of these directions. The projected form leaves out the energy of that canting, which can exceed the whole anisotropy, and reverse its sign.", "The finest k-mesh has 2,000 points. The directions' energies are summed on it by tetrahedra, which have no smearing but converge more slowly with the k-mesh. The density, the spin and orbital moments and the elements' shares have a Gaussian smearing of 0.1 eV. The PAW data and the cutoff, of 528 eV, are the defaults of the DFT code."]}, "run_times": {"this_property": ["r²SCAN single point (10 atoms, 250 k-points, spin-polarised): 38 s on 4 vCPUs (Intel Xeon).", "NumPy and SciPy, dipolar sum over the spin density: 9 s on 4 vCPUs (Intel Xeon).", "r²SCAN single point with force-theorem magnetic anisotropy, continued from the converged state (10 atoms, 250 k-points, 2,000-point k-mesh for the non-self-consistent bands, spin-polarised): 5.6 min on 4 vCPUs (Intel Xeon).", "Together these used 26 vCPU-minutes."]}}